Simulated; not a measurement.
{"step": "CH3OH* → CH3O* + H*", "face": "Mo₃Si(110)", "about": "Part of a network of reactions for the thermal atomic layer deposition of Mo3Si on itself. The slab was cut from the crystal at rev-vdW-DF2's lattice (a = 4.891 Å), and is 6.7 Å thick, with its lowest 44% of atoms held and Si outermost. In rev-vdW-DF2 it had the lowest surface energy of 15 endings of 5 low-index faces that aren't polar, each in its smallest cell, at chemical potentials midway between those of the film's equilibria with its two neighbouring solids. In rev-vdW-DF2's tests of this slab with Cl, CO and an adatom, a finer k-mesh than the energies' moved an energy of adsorption by up to 0.008 eV (0.5%), a wider cell (where the site was the same) by 0.005 eV (0.3%), and more held layers by 0.05 eV (3.1%), where the percentages are of those energies' mean size.", "method": "Plane-wave PAW DFT in our DFT code. rev-vdW-DF2 made the structures and vibrations, from starts that learned potentials proposed, and r²SCAN+rVV10, optB88-vdW and RPBE are single points on those structures. optB88-vdW is close kin to rev-vdW-DF2, so their agreement shows little, and RPBE has no dispersion, so it binds large fragments too weakly. A star marks what is adsorbed. Each fragment is alone in its cell on a clean face, where a film that grows is crowded and rough. Energies are electronic, with no zero-point energy unless they say so. The slab is Mo48Si24, with its lowest 32 atoms held, in a cell of 1.35 nm² by 22.5 Å, with a dipole correction. Its k-mesh is 2×2 shifted for structures and 3×3 shifted for energies, which are extrapolated from a Gaussian smearing of 0.2 eV. Each energy had a search for lower electronic states. rev-vdW-DF2's also tested for a magnet, and the other methods have spin only where it found one. Wavenumbers are with the slab held still, so by the reduced mass the stretch of a bond to one of its atoms is too low, by up to about half where that atom is much the lighter. Reactants and products are each at their lowest found, and apart, from runs that aren't among those timed here. Free molecules and solids were relaxed in rev-vdW-DF2 too, in cells and meshes of their own, and each method has one cutoff for them and the slab. Atoms count as bonded within 1.22 times the sum of their covalent radii plus 0.1 Å, and hollows of different stacking aren't told apart.", "search": "The learned potential PET-MAD began 18 scans and 40 guesses with the bonds half made, and refined the lowest, which it also tried at 24 other places. Another learned potential climbed from 32 copies of the lowest tops. DFT tried 4 of the lowest paths, and a lower one may exist. Moves between sites and conformers are taken to be faster than the step. One calculator jumped between all these structures, which is the likely cause of any warning on its trajectory's energy.", "known_errors": ["Against 15 barriers of small molecules on Ru, Rh, Ir and NiAl, derived from measurements (three are those of functionals that match molecular beams, one of them RPBE), the mean absolute error was 0.41 eV (46% of the mean size) in rev-vdW-DF2, 0.50 (55%) in r²SCAN+rVV10, 0.35 (39%) in optB88-vdW and 0.16 (18%) in RPBE. On average rev-vdW-DF2 put the 7 from the gas 0.56 eV (77%) too low, the 5 splittings on the surface 0.29 eV (31%) too low and the 3 recombinations 0.28 eV (22%) too high. In rev-vdW-DF2, 29 differences between them of over 0.2 eV (0.87 on average) were 58% off, and 86% had the right sign. So rev-vdW-DF2 missed our pass mark (0.2 eV and 25%, with differences under 50% off and 85% right in sign). RPBE met it. Trends between faces are barely tested. No measured case had a halogen, a precursor or a large ligand, or was on Mo or a silicide.", "A random 162 steps were searched again on PET-MAD alone, about three times as hard and from another seed. In rev-vdW-DF2 its top was over 0.1 eV lower (about 14% of a typical barrier) in 24, and that much higher in 11. Only 10 of the lower ones were converged saddles that lead to the products, and those were at most 0.5 eV lower.", "As a test of the program alone, VASP made r²SCAN+rVV10 single points on the same structures for 1099 steps of smaller fragments without spin. Its barriers differed from our DFT code's by a mean 0.004 eV (0.6% of their mean size), and by at most 0.03."], "outcome": "The top is a saddle that was converged on DFT's forces, with a negative curvature along its mode. DFT relaxations from its two sides gave the structures before and after it. Those could stop at 0.05 eV/Å, so either may be a shelf and no true minimum.", "top_above_the_reactants_eV": {"rev-vdW-DF2": 0.77, "r²SCAN+rVV10": 0.87, "optB88-vdW": 0.83, "RPBE": 0.83, "range": "0.10 eV, 12% of their mean size (0.10 eV without RPBE)"}, "top_above_the_free_molecule_eV": {"rev-vdW-DF2": 0.02, "r²SCAN+rVV10": 0.03, "optB88-vdW": 0.05, "RPBE": 0.68, "range": "0.66 eV, 338% of their mean size (0.03 eV without RPBE)", "signs": "too near zero to tell"}, "reaction_energy_eV": {"rev-vdW-DF2": -0.31, "r²SCAN+rVV10": -0.29, "optB88-vdW": -0.3, "RPBE": -0.29, "range": "0.02 eV, 7% of their mean size (0.02 eV without RPBE)", "signs": "agree"}, "rates": {"about": "By transition-state theory, at kT/h over the highest in free energy of the top and the two sides, with no tunnelling, diffusion or count of equivalent paths. Where two fragments meet, a constant is per site, and is to be multiplied by both coverages. The adsorbate's atoms vibrate harmonically on a rigid slab, with imaginary modes and those under 50 cm⁻¹ raised to that, which understates the entropy of what is loosely bound.", "°C": [200, 300, 400], "forward": {"rev-vdW-DF2_zero_point_change_to_the_top_eV": -0.22, "rev-vdW-DF2_prefactor_over_the_top_at_300_°C_per_s": "4.9e+12", "log10_rate_constant_per_s": {"rev-vdW-DF2": [6.8, 7.9, 8.6], "r²SCAN+rVV10": [5.6, 6.9, 7.8], "optB88-vdW": [6.1, 7.3, 8.2], "RPBE": [6.1, 7.3, 8.2], "range": [1.2, 1.0, 0.8], "range_without_RPBE": [1.2, 1.0, 0.8]}}, "backward": {"rev-vdW-DF2_zero_point_change_to_the_top_eV": -0.09, "rev-vdW-DF2_prefactor_over_the_top_at_300_°C_per_s": "4.4e+12", "log10_rate_constant_per_s": {"rev-vdW-DF2": [2.0, 3.9, 5.3], "r²SCAN+rVV10": [1.1, 3.2, 4.7], "optB88-vdW": [1.5, 3.5, 4.9], "RPBE": [1.6, 3.6, 5.0], "range": [0.9, 0.7, 0.6], "range_without_RPBE": [0.9, 0.7, 0.6]}}, "from_the_gas": {"about": "Of an ideal gas that is trapped at every collision, and then either leaves or takes this step, on 15 sites a nm².", "collisions_per_site_and_s_at_10_Pa": [14000.0, 13000.0, 12000.0], "log10_chance_per_collision": {"rev-vdW-DF2": [-2.5, -2.6, -2.6], "r²SCAN+rVV10": [-2.6, -2.7, -2.7], "optB88-vdW": [-2.8, -2.9, -2.8], "RPBE": [-9.5, -8.4, -7.6], "range": [7.0, 5.8, 5.0], "range_without_RPBE": [0.3, 0.3, 0.2]}}}, "in_rev-vdW-DF2": {"apart": {"CH3OH*": "O to 1 Mo", "CH3O*": "O to 1 Si", "H*": "H to 3 Mo"}, "along_the_path": {"before": {"eV_against_the_top_on_the_structures_mesh": -0.58, "parting_O5–H6_Å": 0.99, "bonded": "O to 1 Si"}, "top": {"eV_against_the_top_on_the_structures_mesh": 0.0, "parting_O5–H6_Å": 1.35, "bonded": "O to 1 Si"}, "after": {"eV_against_the_top_on_the_structures_mesh": -1.06, "parting_O5–H6_Å": 2.74, "bonded": "O to 1 Si; H to 3 Mo"}}, "at_the_top": {"bonds_to_the_slab_Å": {"O5–Si(s)": [1.83]}, "own_bonds_Å": {"C1–H2": 1.1, "C1–H3": 1.1, "C1–H4": 1.1, "C1–O5": 1.44}, "bader_charge_e": -0.56, "bader_charges_e": {"C1": 0.44, "H2": 0.03, "H3": 0.03, "H4": 0.02, "O5": -1.21, "H6": 0.14}, "work_function_eV": {"clean": 4.7, "with_it": 4.38}, "largest_move_of_a_slab_atom_Å": 0.09, "wavenumbers_cm-1": "1313i 79 105 125 193 238 416 645 918 954 1127 1143 1400 1430 1432 2901 2992 3034", "structure_Å": "C1 0.00 0.00 2.44; H2 -0.56 -0.73 3.05; H3 0.36 0.82 3.08; H4 0.85 -0.50 1.95; O5 -0.89 0.56 1.46; H6 -0.32 1.22 0.42; Si(s) -1.54 -0.44 0.09"}}, "notes": ["No barrier was sought between the gas and its adsorbed state."], "run_times": ["a search for a fragment's poses with the learned potential PET-MAD (78 atoms): 254 s on 16 vCPUs (AMD EPYC).", "a search for a step's saddles with the learned potential PET-MAD (78 atoms): 1,099 s on 16 vCPUs (AMD EPYC).", "rev-vdW-DF2 search for a saddle and its ends in our DFT code, with the learned potential PET-MAD choosing the steps, 2 runs (78 atoms): 645 to 1,041 s each on 16 vCPUs (AMD EPYC).", "rev-vdW-DF2 relaxation of a slab in our DFT code (72 atoms): 31 s on 16 vCPUs (AMD EPYC).", "rev-vdW-DF2 single point on a slab in our DFT code, with a search for lower electronic states, 3 runs (72 to 78 atoms): 19 to 520 s each on 16 vCPUs (AMD EPYC).", "r²SCAN+rVV10 single point on a slab in our DFT code, with a search for lower electronic states, 2 runs (72 to 78 atoms): 95 to 241 s each on 16 vCPUs (AMD EPYC).", "optB88-vdW single point on a slab in our DFT code, with a search for lower electronic states, 2 runs (72 to 78 atoms): 30 to 79 s each on 16 vCPUs (AMD EPYC).", "RPBE single point on a slab in our DFT code, with a search for lower electronic states, 2 runs (72 to 78 atoms): 39 to 77 s each on 16 vCPUs (AMD EPYC).", "searches for saddles and their ends with a learned potential, and not DFT (78 atoms): 11 s on one shared H100.", "rev-vdW-DF2 force constants of an adsorbate by finite differences in our DFT code (78 atoms): 1,107 s on 16 vCPUs (AMD EPYC)."]}